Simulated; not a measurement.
{"formula": "HfO2", "space_group": "P4_2/nmc", "property": "a dopant's or impurity's charge states, levels and formation energy", "of": {"defect": "interstitial As"}, "series": ["Guests between the atoms in HfO2 (P4_2/nmc)", "As between the atoms in different crystals"], "results": {"r²SCAN": {"method": {"name": "r²SCAN supercell at one k-point, searched from several starting structures in PBEsol, corrected for its size, and set against HSE06's band edges", "program": "VASP 6.6.1 for the supercells and the alignment of the band edges, and our DFT code for the host's permittivities, gap in HSE06 and competing phases, with our own scripts for the search, the relaxations and the size correction", "known_error": "As it's run here, against 10 measured levels of interstitials (all in Si or Ge), this method was 0.08 eV off on average, or 7% of the gap (18% at worst), where guessing mid-gap is 27% off. Any that it didn't find in the gap (2) count as at its edge. That passed our mark. The tests of the method as it's run here weren't blind: the calculation, and our rules for which values count, were refined after results on those cases had been seen, though nothing was fitted to them. Formation energies were checked only for 8 interstitial 3d metals in Si, and were 0.43 eV (16%) from measured ones on average, and mostly too low.", "formation_energies": "They are VASP's, and aren't shifted to our DFT code's, since no repeat in that code gave one. Only one of the host's elements is set by our DFT code's formation energy of the host. VASP's PAW files here are lighter, and on 247 binary compounds such files' formation energies differed from our DFT code's by 2% on average, but by up to 0.6 eV an ion in oxides."}, "values": {"stable_charges": null, "transition_levels": null, "formation_energy_with_fermi_level_at_valence_band_top_eV": null, "formation_energy_with_fermi_level_in_mid_gap_eV": null}}, "HSE06": {"method": {"name": "HSE06 supercell at one k-point, with the atoms relaxed from where r²SCAN left them after a search in PBEsol, and corrected for its size", "program": "Our DFT code, after the semilocal runs in VASP 6.6.1, with our own scripts for the search, the relaxations and the size correction", "known_error": "As it's run here, against 9 measured levels of interstitials (all in Si or Ge), this method was 0.13 eV off on average, or 12% of the gap (28% at worst), where guessing mid-gap is 26% off. Any that it didn't find in the gap (2) count as at its edge. That missed our pass mark, since it lacked over a fifth of the levels. It gave no value for 1 more. The tests of the method as it's run here weren't blind: the calculation, and our rules for which values count, were refined after results on those cases had been seen, though nothing was fitted to them."}, "values": {"stable_charges": null, "transition_levels": null}}, "DD-RSH-CAM": {"method": {"name": "DD-RSH-CAM supercell at one k-point, with the atoms relaxed from where r²SCAN left them after a search in PBEsol, and corrected for its size", "program": "Our DFT code, after the semilocal runs in VASP 6.6.1, with our own scripts for the search, the relaxations and the size correction", "known_error": "As it's run here, against 9 measured levels of interstitials (all in Si or Ge), this method was 0.23 eV off on average, or 20% of the gap (54% at worst), and mostly too high, where guessing mid-gap is 26% off. Any that it didn't find in the gap (2) count as at its edge. That missed our pass mark, since it lacked over a fifth of the levels. It gave no value for 1 more. The tests of the method as it's run here weren't blind: the calculation, and our rules for which values count, were refined after results on those cases had been seen, though nothing was fitted to them."}, "values": {"stable_charges": null, "transition_levels": null}}}, "explaining_quantities": {"about": "These are for the first supercell, and the charges that came out stable, except those whose energy is only an estimate. Each functional relaxes from the last one's structure, and stops once it's predicted to gain under 8 meV more (16 in r²SCAN, after its first step), so distances may be a few hundredths of an Å off its own minimum, or still the last one's. One k-point can split bonds that should be equal, by as much as 6% for a soft centre in a narrow gap, and so a splitting of that size doesn't show a real distortion. A guest's move off its site may be false too. Orbitals are Kohn–Sham ones at the supercell's one k-point, which misses the band edges, and count from that functional's own valence-band top with no correction for the cell's charge, so they aren't transition levels. The nearest atoms needn't all be bonded.", "host_band_edges_on_r²SCAN's_structure_with_the_mean_potentials_aligned": {"r²SCAN": {"valence_band_top_eV": 0.0, "conduction_band_bottom_eV": 5.25}, "HSE06": {"valence_band_top_eV": -0.68, "conduction_band_bottom_eV": 5.68}}, "r²SCAN": {"moments_and_shares": "within VASP's atomic spheres", "by_charge": {"+5": {"is_settled": false, "nearest_atoms_Å": {"O": [1.68, 1.74, 1.75, 1.81, 1.95]}, "largest_move_of_a_host_atom_Å": 1.04, "the_cell's_moment_μB": 0, "highest_filled_orbital": {"eV": 0.51, "percent_on_the_guest": 2}, "lowest_empty_orbital": {"eV": 4.43, "percent_on_the_guest": 26}}, "+4": {"is_settled": false, "nearest_atoms_Å": {"O": [1.77, 1.77, 1.8, 1.86]}, "largest_move_of_a_host_atom_Å": 1.54, "moment_on_the_guest_μB": 0.22, "highest_filled_orbital": {"eV": 1.64, "percent_on_the_guest": 23}, "lowest_empty_orbital": {"eV": 2.62, "percent_on_the_guest": 25}}, "+3": {"is_settled": false, "nearest_atoms_Å": {"O": [1.77, 1.79, 1.84, 1.99]}, "largest_move_of_a_host_atom_Å": 1.55, "the_cell's_moment_μB": 0, "highest_filled_orbital": {"eV": 0.93, "percent_on_the_guest": 19}, "lowest_empty_orbital": {"eV": 5.02, "percent_on_the_guest": 2}}, "-1": {"is_settled": false, "nearest_atoms_Å": {"O": [1.85, 2.52], "Hf": [2.45, 2.48]}, "largest_move_of_a_host_atom_Å": 0.99, "the_cell's_moment_μB": 0, "highest_filled_orbital": {"eV": 2.23, "percent_on_the_guest": 32}, "lowest_empty_orbital": {"eV": 5.09, "percent_on_the_guest": 6}}, "-3": {"is_settled": false, "nearest_atoms_Å": {"Hf": [2.57, 2.58, 2.6, 2.62], "O": [2.61, 2.63, 2.64, 2.65, 2.66, 2.7]}, "largest_move_of_a_host_atom_Å": 0.91, "the_cell's_moment_μB": 0, "highest_filled_orbital": {"eV": 2.4, "percent_on_the_guest": 30}, "lowest_empty_orbital": {"eV": 5.08}}}}, "HSE06": {"moments_and_shares": "Hirshfeld's and Voronoi's, in our DFT code", "by_charge": {"+5": {"is_settled": false, "nearest_atoms_Å": {"O": [1.67, 1.71, 1.73, 1.79, 1.92]}, "largest_move_of_a_host_atom_Å": 1.05, "the_cell's_moment_μB": 0, "highest_filled_orbital": {"eV": 0.52}, "lowest_empty_orbital": {"eV": 5.94, "percent_on_the_guest": 21}}, "+4": {"is_settled": false, "nearest_atoms_Å": {"O": [1.75, 1.75, 1.78, 1.84]}, "largest_move_of_a_host_atom_Å": 1.53, "moment_on_the_guest_μB": 0.26, "highest_filled_orbital": {"eV": 1.87, "percent_on_the_guest": 24}, "lowest_empty_orbital": {"eV": 3.7, "percent_on_the_guest": 26}}, "+3": {"is_settled": false, "nearest_atoms_Å": {"O": [1.75, 1.77, 1.82]}, "largest_move_of_a_host_atom_Å": 1.55, "the_cell's_moment_μB": 0, "highest_filled_orbital": {"eV": 1.15, "percent_on_the_guest": 23}, "lowest_empty_orbital": {"eV": 6.11, "percent_on_the_guest": 2}}, "-1": {"is_settled": false, "nearest_atoms_Å": {"O": [1.84, 2.5], "Hf": [2.46, 2.46]}, "largest_move_of_a_host_atom_Å": 0.97, "the_cell's_moment_μB": 0, "highest_filled_orbital": {"eV": 2.5, "percent_on_the_guest": 40}, "lowest_empty_orbital": {"eV": 6.18, "percent_on_the_guest": 11}}, "-3": {"is_settled": false, "nearest_atoms_Å": {"Hf": [2.58, 2.58, 2.59, 2.62], "O": [2.61, 2.62, 2.64, 2.66, 2.66, 2.71]}, "largest_move_of_a_host_atom_Å": 0.91, "the_cell's_moment_μB": 0, "highest_filled_orbital": {"eV": 2.75, "percent_on_the_guest": 38}, "lowest_empty_orbital": {"eV": 6.15, "percent_on_the_guest": 3}}}}, "DD-RSH-CAM": {"moments_and_shares": "Hirshfeld's and Voronoi's, in our DFT code", "by_charge": {"+5": {"is_settled": false, "nearest_atoms_Å": {"O": [1.65, 1.7, 1.71, 1.77, 1.9]}, "largest_move_of_a_host_atom_Å": 1.03, "the_cell's_moment_μB": 0, "highest_filled_orbital": {"eV": 0.51}, "lowest_empty_orbital": {"eV": 7.11, "percent_on_the_guest": 15}}, "+4": {"is_settled": false, "nearest_atoms_Å": {"O": [1.73, 1.73, 1.78, 1.83]}, "largest_move_of_a_host_atom_Å": 1.51, "moment_on_the_guest_μB": 0.27, "highest_filled_orbital": {"eV": 2.04, "percent_on_the_guest": 26}, "lowest_empty_orbital": {"eV": 4.82, "percent_on_the_guest": 27}}, "+3": {"is_settled": false, "nearest_atoms_Å": {"O": [1.74, 1.75, 1.81]}, "largest_move_of_a_host_atom_Å": 1.54, "the_cell's_moment_μB": 0, "highest_filled_orbital": {"eV": 1.35, "percent_on_the_guest": 26}, "lowest_empty_orbital": {"eV": 7.12, "percent_on_the_guest": 2}}, "-1": {"is_settled": false, "nearest_atoms_Å": {"O": [1.83, 2.51], "Hf": [2.47, 2.47]}, "largest_move_of_a_host_atom_Å": 0.98, "the_cell's_moment_μB": 0, "highest_filled_orbital": {"eV": 2.79, "percent_on_the_guest": 42}, "lowest_empty_orbital": {"eV": 7.19, "percent_on_the_guest": 10}}, "-3": {"is_settled": false, "nearest_atoms_Å": {"Hf": [2.58, 2.58, 2.6, 2.62], "O": [2.61, 2.62, 2.65, 2.66, 2.66, 2.72]}, "largest_move_of_a_host_atom_Å": 0.91, "the_cell's_moment_μB": 0, "highest_filled_orbital": {"eV": 2.99, "percent_on_the_guest": 39}, "lowest_empty_orbital": {"eV": 7.11, "percent_on_the_guest": 3}}}}}, "structure": {"host": {"relaxed_in": "r²SCAN", "relaxed_by": "our DFT code", "origin_choice": 2, "cell": {"a": 3.576, "c": 5.202}, "sites": [["Hf", "2a", 0.75, 0.25, 0.75], ["O", "4d", 0.25, 0.25, 0.0538]], "starting_structure": "a calculated one from the Materials Project"}, "defect_in_r²SCAN": {"supercell_vectors_Å": [[3.576, 7.153, -5.202], [3.576, 7.153, 5.202], [7.153, -3.576, -5.202]], "the_16_nearest_atoms_from_the_guest_by_charge_Å": {"+5, not settled": [["O", 0.29, 0.27, 1.63], ["O", 0.32, 0.18, -1.7], ["O", -1.19, -1.29, 0.03], ["O", -1.15, 1.41, 0.02], ["O", 1.6, -1.11, 0.06], ["Hf", 0.35, -2.06, -1.47], ["Hf", 0.35, 2.31, -1.29], ["Hf", -1.77, 0.35, 2.04], ["O", 1.97, 1.89, 0.04], ["Hf", 2.38, 0.22, 1.71], ["O", -1.37, -1.71, -2.54], ["O", -3.3, 0.2, 0.61], ["O", 0.25, -3.38, 0.29], ["O", -1.51, -1.55, 2.73], ["O", -1.33, 2.08, -2.56], ["O", -3.05, 0.2, -2.03]], "+4, not settled": [["O", 1.45, 0.01, 1.01], ["O", -1.46, 0.03, 0.99], ["O", 0.11, -1.8, 0.07], ["O", -0.07, 1.85, 0.11], ["O", 1.74, -0.09, -1.63], ["O", -1.75, -0.15, -1.62], ["Hf", -0.01, 0.01, -2.55], ["Hf", 1.78, 1.93, 1.66], ["Hf", 1.73, -1.94, 1.71], ["Hf", -1.75, 2.0, 1.66], ["Hf", -1.89, -1.82, 1.76], ["O", -0.01, 1.75, 2.69], ["O", -0.04, -1.89, 2.64], ["O", -0.04, 2.01, -2.68], ["O", -0.01, -2.01, -2.73], ["Hf", -0.04, -3.55, -1.07]], "+3, not settled": [["O", -1.45, 0.01, 1.01], ["O", 1.53, 0.0, 0.94], ["O", 0.11, -1.83, 0.11], ["O", -0.05, 1.96, 0.32], ["Hf", -0.02, -0.14, -2.47], ["O", -1.9, -0.45, -1.74], ["O", 1.87, -0.6, -1.82], ["Hf", 1.71, 1.95, 1.72], ["O", -0.08, 1.87, -2.5], ["Hf", 1.68, -1.97, 1.76], ["Hf", -1.76, 1.96, 1.73], ["Hf", -1.96, -1.8, 1.87], ["O", -0.07, 1.66, 2.83], ["O", -0.09, -2.04, 2.63], ["O", -0.11, -2.13, -2.78], ["Hf", 3.51, 0.05, -0.92]], "-1, not settled": [["O", -1.51, 1.03, -0.31], ["Hf", -1.2, -1.92, 0.95], ["Hf", 1.0, 0.25, -2.26], ["O", 1.52, -1.61, -1.21], ["O", 0.81, -1.95, 1.54], ["Hf", -0.84, 2.22, 1.14], ["O", 1.28, 2.06, -1.05], ["O", -0.99, 0.36, 2.46], ["O", 3.0, 0.15, -0.27], ["O", -0.95, 0.33, -2.89], ["O", -2.65, -1.48, -0.68], ["Hf", 2.6, -1.65, 0.66], ["O", 1.09, 2.44, 1.82], ["O", 2.44, 0.23, 2.18], ["Hf", 2.61, 1.93, 0.55], ["Hf", -2.71, 0.32, -1.88]], "-3, not settled": [["Hf", 1.91, 1.72, 0.12], ["Hf", -1.78, 1.87, -0.18], ["Hf", 1.72, -1.94, -0.15], ["O", 0.01, 2.54, 0.62], ["Hf", -1.9, -1.8, 0.08], ["O", -2.51, -0.04, -0.79], ["O", 1.83, 0.37, 1.87], ["O", 0.29, -1.88, -1.85], ["O", 2.57, -0.09, -0.7], ["O", -1.83, -0.57, 1.85], ["O", -0.05, -2.57, 0.73], ["O", -0.55, 1.78, -1.96], ["Hf", 0.0, -0.11, 2.75], ["Hf", -0.07, -0.06, -2.8], ["O", 0.12, 1.81, 3.33], ["O", 1.86, -0.22, -3.38]]}}}, "notes": {"on all the methods": ["Charges from +5 to −3 were calculated, in a supercell of 60 atoms whose images lie 9.5 Å apart. There, at one mean-value k-point, away from Γ, VASP relaxed 34 defect structures with PBEsol, and then, with r²SCAN, the best at each charge that the defect held. A relaxation stops, often at its first step in the second functional, once it is predicted to gain under 4 meV more in the first or 8 meV in the second (16 after its first step), and that gain is counted. One that runs out of steps may have up to 50 meV left. The size correction (after Kumagai and Oba) uses a static permittivity of 17 to 175 by axis.", "Only its likeliest places were calculated, so a lower one may have been missed.", "A guest that takes a host atom's site, and leaves that atom between the others, can count as this defect too, but the search often misses such forms. The values aren't compared with those of the two as separate defects, which may cost less.", "Only the nearest neighbours are listed, so longer bonds may be left out.", "Every value leaves out spin–orbit coupling, which in r²SCAN hardly changes the host's gap.", "The host was relaxed with its symmetry kept. On a coarser k-mesh that both codes took, VASP's gap with the supercell's PAW files differs from our DFT code's in HSE06 by −0.059 eV (−0.9%), and in DD-RSH-CAM by −0.156 eV (−2.1%). The conduction-band bottom is set by our DFT code's gap, so depths below it from VASP's cells would change by as much against VASP's own.", "DD-RSH-CAM's share of exact exchange comes from the electronic permittivity in r²SCAN, and wasn't made self-consistent. Fitted to the screening in the random-phase approximation on r²SCAN's bands, its inverse range is 1.53 Å⁻¹.", "The search can miss a lower structure. In the quickest 59 settled defects of a random sample, twelve further random starting structures at each charge that they held lowered the least energy at some Fermi level by over 0.1 eV in 8, in r²SCAN's first supercell, and by up to 1.3 eV (26% of that gap). This record's search had no such random structures.", "To scale any error here, 0.1 eV is 1.6% of this crystal's gap in HSE06. The tests and other runs of ours that the methods' notes cite mostly used earlier builds of the programs."], "on r²SCAN": ["The band edges are HSE06's, by our DFT code, 6.4 eV apart, with the top placed by VASP. Aligned by the mean electrostatic potential, HSE06's valence-band top lies 0.68 eV below r²SCAN's, and its conduction-band bottom 0.43 eV above r²SCAN's, whose gap is 5.25 eV with the supercell's settings. Unless it is said below, a deep level stays put while those edges move, so its depth changes by that edge's shift.", "The defect's levels aren't settled, since at a charge of +5, +1, −1, −2 and −3 a rearrangement reached the far half of the cell. Started from the same rearrangement, the perfect supercell gains nothing that matters in PBEsol, so the rearrangement is the defect's own, and reaches too far for this cell.", "The study goes on without counting those runs of the defect, so none of the numbers below is settled. That leaves no calculated state at a charge of −2, though one there may be stable. It may lie far lower, so any formation energy below may be far too high, and any charge beyond those that were calculated is a guess. It takes more than one electron at once (negative U), and there the charge +2 lies 1.20 eV higher, +1 lies 0.35 eV higher and 0 lies 0.45 eV higher. (−1/−3) isn't settled: at a charge of −2, a state that holds its hole may be missing. Whatever that state's energy, the charges −1 and −3 cross 4.49 eV above the valence-band top and 1.87 eV below the conduction-band bottom. The charge of −1 may not be stable at all, since the state at a charge of −2 may lie lower.", "At a charge of −3, it has 6 Hf at 2.57 to 2.81 Å and 8 O at 2.61 to 2.70 Å, and 4 O atoms have moved 0.7 to 0.9 Å away from it. At a charge of −1, it has 1 O at 1.85 Å, and one O atom has moved 1.0 Å away from it. At a charge of +3, it has 4 O at 1.77 to 1.99 Å, and one Hf atom has moved 1.6 Å away from it. At a charge of +4, with one unpaired electron and 80% of the atoms' spin on one As and four O, it has 4 O at 1.77 to 1.86 Å, and one Hf atom has moved 1.5 Å away from it. At a charge of +5, it has 5 O at 1.68 to 1.95 Å, and 2 O atoms have moved 0.8 to 1.0 Å away from it.", "Where the energy is below zero, the defect would form until it had moved the Fermi level.", "At a charge of −1 the defect can capture a hole from the valence-band top, which frees 3.33 eV. Its luminescence isn't settled, since its levels aren't, so these numbers are only for information. The atoms then move, by 5.0 amu^½ Å in mass-weighted distance, and give 1.01 eV to phonons, so the emission peaks at 2.32 eV. Of that relaxation, 0.44 eV is the correction for the cell's size, mostly for the ions' polarisation beyond it. The motion and its forces are only those within the cell. By the forces that set off that motion, the phonons' mean energy is 52 meV, and so the Huang–Rhys factor is 20. That makes the band 0.54 eV wide at half its height in the cold, and 0.62 eV at 300 K. The two states' parabolas cross 1.3 eV up, which is the classical barrier to capture without light. Any error in HSE06's gap passes into these energies. This capture is at the level (0/−1), 3.33 eV above the valence-band top and 3.04 eV below the conduction-band bottom. That isn't among the levels above, since the state at a charge of 0 misses being stable by 0.45 eV where it comes nearest. In that state, with one unpaired electron and 55% of the atoms' spin on one As and one Hf, it has 1 O at 1.83 Å, and one O atom has moved 0.9 Å away from it.", "At a charge of +5, +1, −1, −2 and −3 at least one starting structure didn't settle, or moved atoms too far out for this cell, and is left out. At a charge of +5 the correction for the cell's size is 1.8 eV. It takes the charge as a point, and hasn't been tested here at so high a charge, so what rests on that state is less sure than usual. The search stops at a charge of −3, though the defect may have room for more electrons. So a level may be missing, and the formation energy too high where the Fermi level is high. Runs beyond it were made, but some didn't settle or moved atoms too far out for this cell.", "These further numbers aren't settled. States at a charge of +5, +1, −1, −2 and −3 aren't counted, since a rearrangement reached the far half of the cell. If they are counted, then by r²SCAN's own states, at +5, +4, +3, +2, +1, 0, −1, −2 and −3, (+5/+3) lies 3.11 eV above the valence-band top, the metastable (−2/−3) lies 2.98 eV below the conduction-band bottom, (+3/−1) lies 2.73 eV below the conduction-band bottom, (−1/−3) lies 2.22 eV below the conduction-band bottom, the uncounted state at a charge of +1 misses being stable by 0.28 eV and the uncounted state at a charge of −2 misses being stable by 0.76 eV.", "The chemical potentials rest on energies at 0 K in r²SCAN, by our DFT code, of the elements, the host and any competing phases, each relaxed within its symmetry and searched for lower magnetic states in small cells. Those phases were picked from lists of known and predicted crystals by earlier calculations and learned potentials' estimates, so one may have been missed. Unmeasured cells that seem to be only the host with a little of the guest weren't counted."], "on HSE06": ["The defect's levels aren't settled, since at a charge of +5, +1, −1, −2 and −3 a rearrangement reached the far half of the cell. Started from the same rearrangement, the perfect supercell gains nothing that matters in PBEsol, so the rearrangement is the defect's own, and reaches too far for this cell. The study goes on without counting those runs of the defect, so none of the numbers below is settled. That leaves no calculated state at a charge of −2, though one there may be stable. It may lie far lower, so any formation energy below may be far too high, and any charge beyond those that were calculated is a guess.", "Our DFT code then relaxed the perfect cell and 13 of the defect's structures in HSE06, on the same lattice. The perfect cell's atoms moved by up to 0.02 Å, which gained 0.04 eV, and the defect's structures were given the same moves beforehand. The valence-band top and the gap of 6.33 eV are HSE06's by our DFT code for the crystal's own cell, whose atoms were relaxed likewise, but on a k-mesh and with its symmetry kept. That narrowed the gap by 0.03 eV.", "At each structure's end our DFT code searched for a lower electronic state, with the net spin free. The atoms were held in that search, so it can miss a state that is lower only once they have moved. For the states that count it found none more than 0.03 eV lower.", "It takes more than one electron at once (negative U), and there the charge +2 lies 1.32 eV higher, +1 lies 0.38 eV higher and 0 lies 0.58 eV higher. (−1/−3) isn't settled: at a charge of −2, a state that holds its hole may be missing. Whatever that state's energy, the charges −1 and −3 cross 4.51 eV above the valence-band top and 1.82 eV below the conduction-band bottom. The charge of −1 may not be stable at all, since the state at a charge of −2 may lie lower.", "At a charge of −3, it has 6 Hf at 2.58 to 2.81 Å and 8 O at 2.61 to 2.71 Å, and 4 O atoms have moved 0.7 to 0.9 Å away from it. At a charge of −1, it has 1 O at 1.84 Å, and one O atom has moved 1.0 Å away from it. At a charge of +4, with one unpaired electron and 78% of the atoms' spin on one As and four O, it has 4 O at 1.75 to 1.84 Å, and one Hf atom has moved 1.5 Å away from it. At a charge of +5, it has 5 O at 1.67 to 1.92 Å, and 2 O atoms have moved 0.8 to 1.0 Å away from it.", "The defect's own relaxation in HSE06 gained 0.10 eV at +5, 0.04 eV at +4, 0.03 eV at +3, 0.06 eV at +2, 0.07 eV at +1, 0.04 eV at 0, 0.05 eV at −1 and 0.04 eV at −3.", "At a charge of +4 the defect can capture an electron from the conduction-band bottom, which frees 4.37 eV. Its luminescence isn't settled, since its levels aren't, so these numbers are only for information. The atoms then move, by 7.0 amu^½ Å in mass-weighted distance, and give 1.81 eV to phonons, so the emission peaks at 2.55 eV. Of that relaxation, 0.50 eV is the correction for the cell's size, mostly for the ions' polarisation beyond it. The motion and its forces are only those within the cell. By the forces that set off that motion, the phonons' mean energy is 62 meV, and so the Huang–Rhys factor is 29. That makes the band 0.79 eV wide at half its height in the cold, and 0.87 eV at 300 K. The two states' parabolas cross 0.90 eV up, which is the classical barrier to capture without light. Any error in HSE06's gap passes into these energies.", "At a charge of +5, +1, −1, −2 and −3 at least one starting structure didn't settle, or moved atoms too far out for this cell, and is left out. At a charge of +5 the correction for the cell's size is 0.0 eV. It takes the charge as a point, and hasn't been tested here at so high a charge, so what rests on that state is less sure than usual. The search stops at a charge of −3, though the defect may have room for more electrons. So a level may be missing where the Fermi level is high. Runs beyond it were made, but some didn't settle or moved atoms too far out for this cell.", "These further numbers aren't settled. States at a charge of +5, +1, −1, −2 and −3 aren't counted, since a rearrangement reached the far half of the cell before the hybrid's own relaxation. If they are counted, then by HSE06's own states, at +5, +4, +3, +2, +1, 0, −1, −2 and −3, (+5/+3) lies 3.10 eV below the conduction-band bottom, the metastable (−2/−3) lies 2.90 eV below the conduction-band bottom, (+3/−1) lies 2.58 eV below the conduction-band bottom, (−1/−3) lies 2.07 eV below the conduction-band bottom, the uncounted state at a charge of +1 misses being stable by 0.41 eV and the uncounted state at a charge of −2 misses being stable by 0.82 eV."], "on DD-RSH-CAM": ["The defect's levels aren't settled, since at a charge of +5, +1, −1, −2 and −3 a rearrangement reached the far half of the cell. Started from the same rearrangement, the perfect supercell gains nothing that matters in PBEsol, so the rearrangement is the defect's own, and reaches too far for this cell. The study goes on without counting those runs of the defect, so none of the numbers below is settled. That leaves no calculated state at a charge of −2, though one there may be stable. It may lie far lower, so any formation energy below may be far too high, and any charge beyond those that were calculated is a guess.", "Our DFT code then relaxed the perfect cell and 13 of the defect's structures in DD-RSH-CAM, on the same lattice. The perfect cell's atoms moved by up to 0.02 Å, which gained 0.02 eV, and the defect's structures were given the same moves beforehand. The valence-band top and the gap of 7.35 eV are DD-RSH-CAM's by our DFT code for the crystal's own cell, whose atoms were relaxed likewise, but on a k-mesh and with its symmetry kept. That narrowed the gap by 0.01 eV. DD-RSH-CAM's share of exact exchange falls from 100% at short range to 21% at long range, which is the inverse of the crystal's electronic permittivity, and is half way between at 0.3 Å. Where a band edge is made of d levels whose shell isn't full, DD-RSH-CAM's gap can be far too wide: by 1 to 3 eV in the monoxides from MnO to NiO (Liu et al., 2020, J. Phys.: Condens. Matter 32, 015502). In our tests it is 0.7 eV too wide in TiO₂, whose shell is empty, and in LiCoO₂, whose cobalt has no moment, it is 6.5 eV where HSE06 gives 4.2.", "At each structure's end our DFT code searched for a lower electronic state, with the net spin free. The atoms were held in that search, so it can miss a state that is lower only once they have moved. For the states that count it found none more than 0.03 eV lower.", "It takes more than one electron at once (negative U), and there the charge +2 lies 1.47 eV higher, +1 lies 0.49 eV higher and 0 lies 0.64 eV higher. (−1/−3) isn't settled: at a charge of −2, a state that holds its hole may be missing. Whatever that state's energy, the charges −1 and −3 cross 5.20 eV above the valence-band top and 2.14 eV below the conduction-band bottom. The charge of −1 may not be stable at all, since the state at a charge of −2 may lie lower.", "That puts (+5/+4) 5.37 eV, (+4/+3) 4.38 eV and (+3/−1) 2.58 eV below HSE06's conduction-band bottom.", "At a charge of −3, it has 6 Hf at 2.58 to 2.82 Å and 8 O at 2.61 to 2.72 Å, and 4 O atoms have moved 0.7 to 0.9 Å away from it. At a charge of −1, it has 1 O at 1.83 Å, and one O atom has moved 1.0 Å away from it. At a charge of +4, with one unpaired electron and 80% of the atoms' spin on one As and four O, it has 4 O at 1.73 to 1.83 Å, and one Hf atom has moved 1.5 Å away from it. At a charge of +5, it has 5 O at 1.65 to 1.90 Å, and 2 O atoms have moved 0.8 to 1.0 Å away from it.", "The defect's own relaxation in DD-RSH-CAM gained 0.16 eV at +5, 0.08 eV at +4, 0.06 eV at +3, 0.13 eV at +2, 0.11 eV at +1, 0.04 eV at 0, 0.05 eV at −1 and 0.03 eV at −3.", "At a charge of +4 the defect can capture an electron from the conduction-band bottom, which frees 4.68 eV. Its luminescence isn't settled, since its levels aren't, so these numbers are only for information. The atoms then move, by 6.9 amu^½ Å in mass-weighted distance, and give 1.88 eV to phonons, so the emission peaks at 2.80 eV. Of that relaxation, 0.49 eV is the correction for the cell's size, mostly for the ions' polarisation beyond it. The motion and its forces are only those within the cell. By the forces that set off that motion, the phonons' mean energy is 64 meV, and so the Huang–Rhys factor is 29. That makes the band 0.81 eV wide at half its height in the cold, and 0.89 eV at 300 K. The two states' parabolas cross 1.0 eV up, which is the classical barrier to capture without light. Any error in DD-RSH-CAM's gap passes into these energies.", "At a charge of +5, +1, −1, −2 and −3 at least one starting structure didn't settle, or moved atoms too far out for this cell, and is left out. At a charge of +5 the correction for the cell's size is 0.0 eV. It takes the charge as a point, and hasn't been tested here at so high a charge, so what rests on that state is less sure than usual. The search stops at a charge of −3, though the defect may have room for more electrons. So a level may be missing where the Fermi level is high. Runs beyond it were made, but some didn't settle or moved atoms too far out for this cell.", "These further numbers aren't settled. States at a charge of +5, +1, −1, −2 and −3 aren't counted, since a rearrangement reached the far half of the cell before the hybrid's own relaxation. If they are counted, then by DD-RSH-CAM's own states, at +5, +4, +3, +2, +1, 0, −1, −2 and −3, (+5/+3) lies 3.42 eV below the conduction-band bottom, the metastable (−2/−3) lies 3.29 eV below the conduction-band bottom, (+3/−1) lies 2.87 eV below the conduction-band bottom, (−1/−3) lies 2.48 eV below the conduction-band bottom, the uncounted state at a charge of +1 misses being stable by 0.44 eV and the uncounted state at a charge of −2 misses being stable by 0.82 eV."]}, "run_times": ["HSE06 single point, with a search for lower states, in our DFT code, 2 runs (60 to 61 atoms): 251 to 285 s each on 8 vCPUs (AMD EPYC, Intel Xeon).", "HSE06 relaxation, with a search for lower states, in our DFT code, 14 runs (60 to 61 atoms): 189 to 1,478 s each on 8 vCPUs (AMD EPYC, Intel Xeon).", "HSE06 band edges of the host in our DFT code (6 atoms): 10 s on 16 vCPUs (AMD EPYC).", "HSE06 relaxation of the host's own cell in our DFT code (6 atoms): 26 s on 8 vCPUs (Intel Xeon).", "HSE06 band edges of the host in our DFT code (6 atoms): 33 s on 8 vCPUs (Intel Xeon).", "DD-RSH-CAM single point, with a search for lower states, in our DFT code, 2 runs (60 to 61 atoms): 405 to 470 s each on 8 vCPUs (AMD EPYC, Intel Xeon).", "DD-RSH-CAM relaxation, with a search for lower states, in our DFT code, 14 runs (60 to 61 atoms): 292 to 2,488 s each on 8 vCPUs (AMD EPYC, Intel Xeon).", "DD-RSH-CAM band edges of the host in our DFT code (6 atoms): 11 s on 16 vCPUs (AMD EPYC).", "DD-RSH-CAM relaxation of the host's own cell in our DFT code (6 atoms): 35 s on 8 vCPUs (AMD EPYC).", "DD-RSH-CAM band edges of the host in our DFT code (6 atoms): 24 s on 8 vCPUs (AMD EPYC)."]}